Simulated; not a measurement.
{"formula": "Cs2Cu(CO3)2", "space_group": "C2/m", "property": "effective masses", "method": {"name": "r²SCAN without spin–orbit coupling or phonons, as the bare bands' conductivity masses, averaged over each edge's carriers at 300 K", "program": "The DFT code and BoltzTraP2 26.3.1", "known_error": "We have no test on magnets or on bands as narrow as its holes', whose masses depend strongly on the functional, and whose real carriers often hop as small polarons."}, "notes": ["A carrier's mass is the harmonic mean over directions.", "The distance to the next band is the least at one k-point, among the states within 0.1 eV of the edge.", "The moments are held in their order, which a real crystal may have lost at 300 K. Another order, even of nearly the same energy, can halve or double a heavy mass.", "Values are capped at 50 mₑ. A heavier mass is only rough, and the interpolation's noise can make it far too light.", "The remaining notes are on the crystal's structure and ground state.", "r²SCAN can choose the wrong magnetic order, or give one to a crystal that really has none."], "caution": "Some of these results are doubtful; see the notes after them.", "structure": {"cell": {"a": 12.631, "b": 4.926, "c": 6.978, "beta": 117.9}, "sites": [["Cs", "4i", 0.187, 0, 0.6874], ["Cu", "2a", 0, 0, 0], ["C", "4i", 0.4964, 0, 0.196], ["O", "4i", 0.3876, 0, 0.1471], ["O", "8j", 0.0575, 0.2751, 0.2258]], "relaxed_in": "r²SCAN", "starting_structure": "a calculated one from the Alexandria database"}, "values": {"electron_mass_mₑ": 2.8, "electron_masses_by_direction_mₑ": {"along b": 0.93, "at 13° from a": "over 50", "at 13° from the normal to the ab plane": "over 50"}, "electron_density_of_states_mass_mₑ": 12, "effective_density_of_conduction_states_at_300_K_per_cm3": 9.8e+20, "distance_to_the_next_conduction_band_of_its_spin_eV": 2.8, "hole_mass_mₑ": 3.5, "hole_masses_by_direction_mₑ": {"along b": 1.2, "along a": "over 50", "normal to the ab plane": "over 50"}, "hole_density_of_states_mass_mₑ": 12, "effective_density_of_valence_states_at_300_K_per_cm3": 9.8e+20, "distance_to_the_next_valence_band_of_its_spin_eV": 0.18}, "ground_state": {"method": "r²SCAN", "program": "dft", "energy_above_hull_meV_per_atom": 7, "magnetic_order": "antiferromagnetic"}, "notes_on_the_results": {"notes": ["Electrons: 0.93 mₑ along b, 3300 at 13° from a and 11000 at 13° from the normal to the ab plane, with a harmonic mean of 2.80. Their density-of-states mass, with all bands and valleys, is 11.5 mₑ. At the edge's own wavevector, the next band of its spin lies 3.38 eV higher. Among the states within 0.1 eV of the edge, that vertical distance falls to about 2.80 eV.", "Holes: 1.17 mₑ along b, 71 along a and 1000 normal to the ab plane, with a harmonic mean of 3.45. Their density-of-states mass, with all bands and valleys, is 11.5 mₑ. At the edge's own wavevector, the next band of its spin lies 0.30 eV lower. Among the states within 0.1 eV of the edge, that vertical distance falls to about 0.18 eV.", "HSE06 puts a band edge in another valley, so the masses may differ from these.", "The gap of these bands, 1.63 eV, is well under HSE06's, 3.73, but HSE06 can overstate the gaps of such compounds, so either may be the nearer.", "The magnetic cell is twice as large as the crystal's primitive cell. That folds the bands, so the next band can be the same one, brought from another wavevector.", "The remaining notes are on the crystal's structure and ground state.", "The crystal lies 7 meV per atom above another structure of this formula, one built by analogy with a form of K₂CuC₂O₆, in space group Fdd2.", "Without a U, the gap in r²SCAN of a compound with moments on an open d shell can be several times too narrow."]}, "run_times": {"this_property": ["r²SCAN single point with band energies, 5 runs (22 atoms, 120 k-points, spin-polarised): from 54 s (bands at 74 k-points) to 1.8 min (bands at 296 k-points) on 16 vCPUs (Intel Xeon), summing to 6.3 min.", "BoltzTraP2, band interpolation and Boltzmann transport (22 atoms, 10 bands, 621 irreducible k-points): 8 s on 4 vCPUs (AMD EPYC).", "Together these used 1.7 vCPU-hours."]}}